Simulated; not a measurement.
{"formula": "HgNiO2", "space_group": "R-3m", "property": "effective masses", "method": {"name": "r²SCAN+U without spin–orbit coupling or phonons, as the bare bands' conductivity masses, averaged over each edge's carriers at 300 K", "program": "The DFT code and BoltzTraP2 26.3.1", "known_error": "We have no test on magnets, whose masses depend strongly on the functional and the U."}, "notes": ["A carrier's mass is the harmonic mean over directions.", "The distance to the next band is the least at one k-point, among the states within 0.1 eV of the edge.", "The masses are averaged over magnetic domains.", "Spin–orbit coupling on its heavy atoms can change the masses markedly.", "The moments are held in their order, which a real crystal may have lost at 300 K. Another order, even of nearly the same energy, can halve or double a heavy mass.", "The magnetic cell is 4 times as large as the crystal's primitive cell. That folds the bands, so the next band can be the same one, brought from another wavevector.", "These masses can depend strongly on the U, and with the same U two codes differed by a quarter in one of our tests. Real carriers in such a crystal may hop as small polarons, which are left out.", "The remaining notes are on the crystal's structure and ground state.", "In our tests on oxides of divalent Mn or Ni, the gap in r²SCAN with a U was mostly too narrow, by up to 1.8 eV.", "r²SCAN+U can choose the wrong magnetic order, or give one to a crystal that really has none."], "caution": "The crystal's structure or ground state is in some doubt; see the notes after the results.", "structure": {"cell": {"a": 3.157, "c": 17.986}, "sites": [["Hg", "3a", 0, 0, 0], ["Ni", "3b", 0, 0, 0.5], ["O", "6c", 0, 0, 0.1107]], "relaxed_in": "r²SCAN+U (U = 2.4 eV on Ni)", "starting_structure": "a calculated one from the Materials Project"}, "values": {"electron_mass_mₑ": 0.54, "electron_masses_by_direction_mₑ": {"in the ab plane": 0.76, "along c": 0.35}, "electron_density_of_states_mass_mₑ": 0.62, "effective_density_of_conduction_states_at_300_K_per_cm3": 1.2e+19, "distance_to_the_next_conduction_band_of_its_spin_eV": 0.22, "hole_mass_mₑ": 2.6, "hole_masses_by_direction_mₑ": {"in the ab plane": 3.7, "along c": 1.6}, "hole_density_of_states_mass_mₑ": 3.9, "effective_density_of_valence_states_at_300_K_per_cm3": 2e+20, "distance_to_the_next_valence_band_of_its_spin_eV": 0.03}, "ground_state": {"method": "r²SCAN+U", "program": "dft", "energy_above_hull_meV_per_atom": 12, "magnetic_order": "antiferromagnetic"}, "notes_on_the_results": {"notes": ["The remaining notes are on the crystal's structure and ground state.", "In its magnetic order, a distortion strains the crystal by up to 0.8% and shifts atoms by up to 0.02 Å, which is averaged out in the structure that is given."]}, "run_times": {"this_property": ["r²SCAN+U single point with band energies, 6 runs (16 atoms, 216 k-points, spin-polarised): from 20 s (bands at 1 k-point) to 2.4 min (bands at 320 k-points) on 16 vCPUs (Intel Xeon), summing to 7.2 min.", "BoltzTraP2, band interpolation and Boltzmann transport (16 atoms, 10 bands, 594 irreducible k-points): 8 s on 4 vCPUs (AMD EPYC).", "Together these used 1.9 vCPU-hours."]}}